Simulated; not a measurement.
{"formula": "Ca2MnRh4Sb3", "space_group": "P-4m2", "property": "Mössbauer parameters", "of": {"nucleus": "121Sb"}, "method": {"name": "r²SCAN", "program": "dft", "known_error": "In our tests its isomer shifts missed 16 measured ones by 0.5 mm/s on average, and its quadrupole couplings missed 83 measured ones of various elements, three of them Sb's, by 10% in the median."}, "notes": ["The parameters are for atoms at rest. Velocities are for the γ ray of 37.13 keV. The coupling is eQVzz, for the ground level's tabulated quadrupole moment Q of −543 mb (Stone, IAEA, INDC(NDS)-0833, 2021). A site's number counts its element's sites in the structure's order.", "The hyperfine field rests on the calculated magnetic order, leaves out its orbital and dipolar parts, and isn't given as a value. At Sb in Pd₂MnSb it was 15% too large (Phys. Rev. C 13, OSTI 7362589).", "The isomer shift is against InSb, from the density at the nucleus by a straight line that is fitted to the measured shifts of 16 sites. In our tests that line put InSb itself at +0.47 mm/s, and not at zero. How well it ranks similar crystals hasn't been tested.", "Spin–orbit coupling is left out, which can move the gradients at and beside Sb. In our tests it moved some heavy elements' by next to nothing, and Bi's in Bi₂Se₃ by over half.", "The gradients are those of the magnetic state, whose order, uneven filling of the orbitals or slight distortion can give a site a gradient or an asymmetry that the structure's symmetry forbids.", "The remaining notes are on the crystal's structure and ground state.", "r²SCAN can give a metal moments that are too large, or that the real one lacks, and can choose the wrong order."], "caution": "Some of these results are doubtful; see the notes after them.", "structure": {"cell": {"a": 4.319, "c": 10.887}, "sites": [["Ca", "2g", 0, 0.5, 0.2465], ["Mn", "1a", 0, 0, 0], ["Rh", "1c", 0.5, 0.5, 0.5], ["Rh", "1d", 0, 0, 0.5], ["Rh", "2g", 0, 0.5, 0.87], ["Sb", "1b", 0.5, 0.5, 0], ["Sb", "2g", 0, 0.5, 0.6358]], "relaxed_in": "r²SCAN", "starting_structure": "a calculated one from the Alexandria database"}, "values": {"sites": {"Sb1": {"isomer_shift_mm_per_s": 2.33, "quadrupole_coupling_mm_per_s": 1.4, "Vzz_1e21_V_per_m2": -3.18, "asymmetry": 0, "Vzz_axis": "along c", "contact_hyperfine_field_T": null}, "Sb2": {"isomer_shift_mm_per_s": 2.05, "quadrupole_coupling_mm_per_s": 4.24, "Vzz_1e21_V_per_m2": -9.68, "asymmetry": 0.32, "Vzz_axis": "along c (towards a neighbouring Rh)", "contact_hyperfine_field_T": null}}, "mean_isomer_shift_mm_per_s": 2.14}, "ground_state": {"method": "r²SCAN", "program": "dft", "energy_above_hull_meV_per_atom": 39, "magnetic_order": "antiferromagnetic"}, "notes_on_the_results": {"notes": ["At Sb1, a coarser mesh of k-points changes the quadrupole coupling by 0.07 mm/s.", "At Sb1 the calculation gives a contact hyperfine field of zero.", "At Sb2 the calculation gives a contact hyperfine field of zero.", "By Löwdin's projections, Sb1's valence shell holds 1.54 s and 3.68 p electrons, of which the p orbital along the axis of Vzz holds 1.24 electrons, and the two across it 1.22 each on average; Sb2's valence shell holds 1.52 s and 3.51 p electrons, of which the p orbital along the axis of Vzz holds 1.18 electrons, and the two across it 1.16 each on average. These counts move charge from anions to cations, so they compare only between sites with like neighbours, and to about 0.03 electron. In our tests an imbalance of under 0.2 electron followed the gradient poorly. In a few test crystals an s electron was worth about −19 mm/s of shift, and a p electron +1."]}, "run_times": {"this_property": ["r²SCAN single point with electric field gradients, 2 runs (20 atoms, spin-polarised): 69 s (243 k-points) and 2.6 min (512 k-points) on 16 vCPUs (AMD EPYC).", "r²SCAN single point (20 atoms, 243 k-points, spin-polarised): 91 s on 16 vCPUs (AMD EPYC).", "Together these used 85 vCPU-minutes."]}}